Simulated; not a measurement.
{"formula": "BaMgGeSe4", "space_group": "P2_1/m", "property": "relaxed structure and formation energy", "method": {"name": "r²SCAN+rVV10", "program": "dft"}, "notes": ["A learned potential took the relaxation's first steps, and DFT finished it. No distortion of lower symmetry was looked for, except any that an order of spins or orbitals brings, so the crystal may be unstable against one.", "The hull is built from a list of measured and predicted phases of these elements, in the same method. Most of those were relaxed by a learned potential and then loosely by DFT, which in a few left the potential's cell as it was.", "A label such as Se1 counts that element's sites, in the structure's order.", "The formation energy is relative to bcc Ba, hcp Mg, diamond Ge and trigonal Se.", "Our list of phases has no other structure of this formula, so none was compared.", "The gap in r²SCAN+rVV10 is typically 20 to 30% too narrow, by our tests."], "structure": {"cell": {"a": 6.471, "b": 7.21, "c": 8.541, "beta": 105.18}, "sites": [["Ba", "2e", 0.227, 0.25, 0.0678], ["Mg", "2e", 0.2805, 0.25, 0.6219], ["Ge", "2e", 0.7981, 0.25, 0.6743], ["Se", "2e", 0.529, 0.25, 0.4316], ["Se", "2e", 0.6245, 0.25, 0.8869], ["Se", "4f", 0.039, -0.0003, 0.7205]], "relaxed_in": "r²SCAN+rVV10", "before_relaxation": {"source": "a calculated one from the Alexandria database", "space_group": "P2_1/m", "cell": {"a": 6.547, "b": 7.471, "c": 8.677, "beta": 104.85}, "sites": [["Ba", "2e", 0.2218, 0.25, 0.0705], ["Mg", "2e", 0.289, 0.25, 0.6386], ["Ge", "2e", 0.798, 0.25, 0.6763], ["Se", "2e", 0.5209, 0.25, 0.4398], ["Se", "2e", 0.6301, 0.25, 0.893], ["Se", "4f", 0.0409, 0.0058, 0.7237]]}}, "values": {"formation_energy_eV_per_atom": -1.204, "energy_above_hull_meV_per_atom": 94, "cohesive_energy_eV_per_atom": 3.91, "band_gap_eV": 1.53, "gap_is_direct": false, "least_direct_gap_eV": 1.58, "density_g_per_cm3": 4.75, "volume_Å3_per_atom": 27.47, "magnetic_order": "none", "dimensions_of_bonding": 3, "is_polar": false, "nearest_neighbours_Å": {"Ge–Se": 2.33, "Mg–Se": 2.57, "Ba–Se": 3.21}, "neighbours": {"Ba": "9 Se at 3.21 to 3.80 Å and 1 Ge at 3.76 Å", "Mg": "4 Se (1 at 2.57, 2 at 2.66 and 1 at 2.73 Å) [MgSe₄, with angles of 85, 91, 99 and 136°]", "Ge": "4 Se (1 at 2.33, 2 at 2.35 and 1 at 2.37 Å) [GeSe₄ tetrahedron, angles 100 to 117°]", "Se1": "1 Ge at 2.33 Å, 1 Mg at 2.57 Å and 1 Ba at 3.21 Å", "Se2": "1 Ge at 2.37 Å, 1 Mg at 2.73 Å and 4 Ba (1 at 3.33, 2 at 3.72 and 1 at 3.80 Å)", "Se3": "1 Ge at 2.35 Å, 1 Mg at 2.66 Å and 2 Ba at 3.33 and 3.41 Å"}, "shortest_distances_of_other_pairs_Å": {"Mg–Ge": 3.26, "Ba–Mg": 3.91}, "lowest_mixture_of_other_formulas": [{"formula": "Ba2GeSe4", "space_group": "P2_1/m", "share_of_atoms": 0.5, "formation_energy_eV_per_atom": -1.604, "structure_is_from": "the Materials Project"}, {"formula": "Mg2GeSe4", "space_group": "Pnma", "share_of_atoms": 0.5, "formation_energy_eV_per_atom": -0.992, "structure_is_from": "the Materials Project"}], "energy_above_that_mixture_meV_per_atom": 94}, "notes_on_the_results": {"notes": ["Through its 9 Se, Ba shares faces with 2 Ba, 1 Mg and 1 Ge, edges with 2 Ba and 2 Ge, and corners with 4 Ba, 6 Mg and 2 Ge. Through its 4 Se, Mg shares a face with 1 Ba, edges with 2 Ge, and corners with 6 Ba. Through its 4 Se, Ge shares a face with 1 Ba, edges with 2 Ba and 2 Mg, and corners with 2 Ba.", "No moments survive from a start with parallel spins.", "The band gap is indirect, from the zone-boundary point k = (0, 0, 0.5) to the zone-boundary point k = (0.5, 0, 0). The least direct gap lies at the zone-boundary point k = (0, 0, 0.5). Here k is in the reciprocal axes of the conventional cell."], "on_the_method": {"known_error": "On compounds with a large volume per atom in our tests, it missed measured formation enthalpies by 0.06 eV per atom and volumes by 1.7% on average. Its competing phases and elements may have used any of our builds. Put on one zero, their energies agreed within 0.13 meV per atom in nine of ten, but about one magnetic run in fifty ended in another state."}}, "run_times": {"relaxation_and_ground_state": ["The learned potential PET-MAD, first guess at the structure, which DFT may not use (14 atoms): 9 s on 4 vCPUs (Intel Xeon).", "r²SCAN+rVV10 single point (14 atoms, 24 k-points, spin-polarised): 21 s on 4 vCPUs (AMD EPYC).", "r²SCAN+rVV10 single point (14 atoms, 120 k-points): 12 s on 16 vCPUs (AMD EPYC).", "r²SCAN+rVV10 relaxation (14 atoms, 24 k-points, 7 steps): 13 s on 16 vCPUs (AMD EPYC).", "r²SCAN+rVV10 single point with band energies, 2 runs (14 atoms, 24 k-points): 12 s (bands at 85 k-points) and 14 s (bands at 37 k-points) on 16 vCPUs (AMD EPYC).", "r²SCAN+rVV10 single point with band energies (14 atoms, 24 k-points, bands at 10 k-points): 16 s on 4 vCPUs (AMD EPYC).", "Together these used 17 vCPU-minutes."]}}